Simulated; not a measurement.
{"formula": "CrReO4", "space_group": "C2/m", "property": "orbital make-up of the electronic states", "method": {"name": "r²SCAN+U (U = 1 eV on Cr), with Löwdin's projections of the states", "program": "our DFT code", "known_error": "In our tests on eleven compounds of Cr to Ni, VASP's U, which acts on other orbitals than our DFT code's, gave the d states 1 to 9 points more of the valence edge, in one made the lowest empty state another band's, and moved the d states' centre up by up to 0.4 eV and the anion's p down by up to 0.6 in the five where those were compared, while another choice of orbitals often changes a share by 10 to 60% of itself."}, "notes": ["Our DFT code projects the states on free atoms' orbitals, made orthogonal by Löwdin's method, and our own script averages over energy, so counts and shares are approximate.", "A shell's centre is the mean energy of the middle 80% of its filled states, over all its element's atoms, and its marks are the means around their 10% and 90% points. Its count includes its share of the bonds, so a formally empty shell has one too.", "What a shell has below the lowest energy that is counted, as in the 2s bands of N, O and F, is left out, so its count can be short.", "Energies are from the Fermi level, and states are counted down to −12 eV. A shell may have gaps between its marks, so its centre is a mean and needn't be a level. Weight in a distant band can pull a mark far out, and the centre too.", "The U lowers the filled states of the shell that it acts on and raises the empty ones, so these figures depend on its size.", "Densities of states are of both spins, and are converged to about 5%, except beside narrow peaks and in dips. Those at the Fermi level are averaged over about 0.1 eV, so beside a steep edge they take in its tail.", "The rest of the states lies in shells that aren't named, such as most elements' outer s, or in no orbital, as between the atoms. Most metals' empty p shells aren't projected on, so their neighbours' counts and shares take in part of that weight.", "These states are calculated without spin–orbit coupling, which would split Re 5d.", "The remaining notes are on the crystal's structure and ground state.", "A non-collinear magnetic order, of which none was calculated, may be lower.", "The magnetic orders were compared without spin–orbit coupling, which is strong on Re, and can change which is lowest.", "r²SCAN+U can choose the wrong magnetic order, or give one to a crystal that really has none."], "caution": "The crystal's structure or ground state is in some doubt; see the notes after the results.", "values": {"filled_shells": {"Cr 3d": {"electrons_per_atom": 4.1, "centre_eV": -3.71, "lower_mark_eV": -7.5, "upper_mark_eV": -1.7}, "Re 5d": {"electrons_per_atom": 4.4, "centre_eV": -5.52, "lower_mark_eV": -8.5, "upper_mark_eV": -1.2}, "O 2p": {"electrons_per_atom": 4.9, "centre_eV": -5.43, "lower_mark_eV": -8.2, "upper_mark_eV": -2.8}}, "states_at_the_fermi_level_per_eV_per_atom": 0.081, "mean_states_per_eV_per_atom_in_ranges_from_the_fermi_level": {"−1.5 to 0 eV": 0.14, "−0.3 to 0 eV": 0.082, "0 to 0.3 eV": 0.24, "0 to 1.5 eV": 0.37}, "shares_at_the_fermi_level_percent": {"Re 5d": 57, "O 2p": 34, "Cr 3d": 8, "the rest": 2}, "states_at_the_fermi_level_per_eV_per_atom_of_its_element": {"Cr 3d": 0.038, "Re 5d": 0.28, "O 2p": 0.041}}, "structure": {"cell": {"a": 9.274, "b": 5.685, "c": 4.685, "beta": 92.22}, "sites": [["Cr", "4i", 0.2378, 0, 0.5077], ["Re", "4g", 0, 0.2772, 0], ["O", "4i", 0.094, 0, 0.8123], ["O", "4i", 0.3828, 0, 0.2138], ["O", "8j", 0.145, 0.2609, 0.2987]], "relaxed_in": "r²SCAN+U (U = 1 eV on Cr)", "starting_structure": "a measured one from the Crystallography Open Database"}, "ground_state": {"method": "r²SCAN+U", "program": "our DFT code", "energy_above_hull_meV_per_atom": 0, "magnetic_order": "antiferromagnetic"}, "notes_on_the_results": {"notes": ["Within 1.5 eV of the Fermi level the density of states, per eV and atom and averaged over about 0.1 eV, is highest (0.49) at +1.15 eV. Within 1.5 eV of the Fermi level it is lowest (0.022) at −1.15 eV.", "The remaining notes are on the crystal's structure and ground state.", "An atom of Cr has a shortest bond of 1.94 Å, against 1.78 in the starting structure. So it may have ended in a higher spin state than the real crystal's, and then the structure, moments and gap aren't the real one's.", "In its magnetic order, a distortion strains the crystal by up to 0.3% and shifts atoms by up to 0.01 Å, which is averaged out in the structure that is given.", "The electrons with a U may settle in several states, and this is the lowest that a search found in this cell.", "The crystal comes out as a metal with its U, which suits insulators: a U favours moments, and an order of charges or orbitals that would open a gap can be missed."]}, "run_times": {"this_property": ["Our DFT code, r²SCAN+U single point with density of states (24 atoms, 240 k-points, 1,400-point k-mesh for the density of states, spin-polarised): 3.5 min on 16 vCPUs (AMD EPYC)."]}}